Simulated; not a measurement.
{"formula": "SrCaYRuO6", "space_group": "Pc", "property": "orbital make-up of the electronic states", "method": {"name": "r²SCAN, with Löwdin's projections of the states", "program": "our DFT code", "known_error": "In our tests on 61 crystals, our DFT code and VASP agreed within 0.05 eV on a centre and 1 point on a share nine times in ten, but another choice of orbitals often changes a share by 10 to 60% of itself, and typically moves a centre by 0.1 eV, or by 0.3 for an early metal's d and 0.7 for a metal's p."}, "notes": ["Our DFT code projects the states on free atoms' orbitals, made orthogonal by Löwdin's method, and our own script averages over energy, so counts and shares are approximate.", "A shell's centre is the mean energy of the middle 80% of its filled states, over all its element's atoms, and its marks are the means around their 10% and 90% points. Its count includes its share of the bonds, so a formally empty shell has one too.", "What a shell has below the lowest energy that is counted, as in the 2s bands of N, O and F, is left out, so its count can be short.", "Energies are from the valence-band top, and states are counted down to −12 eV. A shell may have gaps between its marks, so its centre is a mean and needn't be a level. Weight in a distant band can pull a mark far out, and the centre too.", "The shares of the highest filled and the lowest empty state are means over any states that are degenerate with them. Those within 0.3 eV can differ, since a flatter band nearby can outweigh that state.", "The rest of the states lies in shells that aren't named, such as most elements' outer s, or in no orbital, as between the atoms. Most metals' empty p shells aren't projected on, so their neighbours' counts and shares take in part of that weight.", "The empty d shells of Sr and Ca are projected on for the shares, and not for the counts.", "The d shells of Sr, Ca and Y are wide enough to take in part of the neighbours' states, so their weight in the filled states can be too high.", "The remaining notes are on the crystal's structure and ground state.", "r²SCAN can choose the wrong magnetic order, or give one to a crystal that really has none."], "caution": "The crystal's structure or ground state is in some doubt; see the notes after the results.", "structure": {"cell": {"a": 5.656, "b": 5.798, "c": 9.804, "beta": 124.66}, "sites": [["Sr", "2a", 0, 0.21, 0], ["Ca", "2a", 0.4732, 0.3051, 0.5002], ["Y", "2a", 0.7402, 0.2457, 0.2508], ["Ru", "2a", 0.2392, 0.251, 0.7491], ["O", "2a", 0.014, 0.4519, 0.7938], ["O", "2a", 0.1139, 0.031, 0.3035], ["O", "2a", 0.3864, 0.4794, 0.1994], ["O", "2a", 0.4707, 0.0652, 0.6989], ["O", "2a", 0.5531, 0.2866, 0.9822], ["O", "2a", 0.9033, 0.2246, 0.5179]], "relaxed_in": "r²SCAN", "starting_structure": "a calculated one from the Materials Project"}, "values": {"filled_shells": {"Y 4d": {"electrons_per_atom": 1.3, "centre_eV": -2.94, "lower_mark_eV": -5.2, "upper_mark_eV": -1.2}, "Ru 4d": {"electrons_per_atom": 5.5, "centre_eV": -4.05, "lower_mark_eV": -5.5, "upper_mark_eV": -0.2}, "O 2p": {"electrons_per_atom": 5.0, "centre_eV": -2.41, "lower_mark_eV": -4.8, "upper_mark_eV": -0.9}}, "shares_within_0.3_eV_of_the_valence_band_top_percent": {"O 2p": 55, "Ru 4d": 38, "Y 4d": 1, "Sr 4d": 1, "Ca 3d": 1, "the rest": 3}, "shares_within_0.3_eV_of_the_conduction_band_bottom_percent": {"Ru 4d": 64, "O 2p": 28, "Y 4d": 3, "Sr 4d": 1, "Ca 3d": 1, "the rest": 3}, "shares_of_the_highest_filled_state_percent": {"O 2p": 56, "Ru 4d": 38, "Ca 3d": 1, "Y 4d": 1, "Sr 4d": 1, "the rest": 3}, "shares_of_the_lowest_empty_state_percent": {"Ru 4d": 64, "O 2p": 24, "Y 4d": 6, "Sr 4d": 1, "Ca 3d": 1, "the rest": 2}}, "ground_state": {"method": "r²SCAN", "program": "our DFT code", "energy_above_hull_meV_per_atom": 17, "magnetic_order": "antiferromagnetic"}, "notes_on_the_results": {"notes": ["The remaining notes are on the crystal's structure and ground state.", "In rougher runs, whose k-points may differ, another magnetic order has nearly the lowest one's energy, and a gap in r²SCAN that is about 0.3 eV narrower.", "Without a U, the gap in r²SCAN of a compound with moments on an open d shell can be several times too narrow.", "The ground state leaves out spin–orbit coupling, which is strong on Ru, and can change or remove the moments, and with them the order and any gap."]}, "run_times": {"this_property": ["Our DFT code, r²SCAN single point with density of states, 2 runs (40 atoms, 48 k-points, 448-point k-mesh for the density of states, spin-polarised): 6.5 to 7.4 min each on 16 vCPUs.", "Of these, the runs added for the analysis of the shells (methods run: r²SCAN) used 1.7 vCPU-hours.", "Of these, the runs added for the analysis of the band edges (methods run: r²SCAN) used 2.0 vCPU-hours.", "A calculation may also rest on runs that weren't added for it."]}}